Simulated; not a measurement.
{"formula": "Y3Al5O12", "space_group": "Ia-3d", "property": "a dopant's or impurity's charge states, levels and formation energy", "of": {"defect": "Ir on Y's site"}, "series": ["Guests on Y's site in Y3Al5O12 (Ia-3d)", "Ir on Y's site in different crystals"], "results": {"r²SCAN": {"method": {"name": "r²SCAN supercell at one k-point, searched from several starting structures in PBEsol, corrected for its size, and set against HSE06's band edges, with the energies of the states that are stable or nearly so from a larger supercell of 160 atoms", "program": "VASP 6.6.1 for the supercells and the alignment of the band edges, and our DFT code for the host's permittivities, gap in HSE06 and competing phases, with our own scripts for the search, the relaxations and the size correction", "known_error": "As it's run here, against 33 measured levels of 4d and 5d metals on a site (21 in Si or Ge), this method was 0.18 eV off on average, or 14% of the gap (35% at worst), and mostly too high, where guessing mid-gap is 26% off. Any that it didn't find in the gap (5) count as at its edge. That passed our mark. The tests of the method as it's run here weren't blind: the calculation, and our rules for which values count, were refined after results on those cases had been seen, though nothing was fitted to them. Formation energies were checked only for 8 interstitial 3d metals in Si, and were 0.43 eV (16%) from measured ones on average, and mostly too low.", "formation_energies": "They are VASP's, all lowered by 0.08 eV, which is our DFT code's difference from it on single points at a charge of 0, each with its own elements. That is because VASP's PAW files here are lighter. At a charge of +3 the shifted energy still lies about 0.13 eV above our DFT code's."}, "values": {"host_band_gap_in_HSE06_eV": 6.25, "stable_charges": [3, 2, 1, 0, -1, -2], "transition_levels": [{"charges": "+3/+2", "above_valence_band_eV": 0.4, "below_conduction_band_eV": 5.85}, {"charges": "+2/+1", "above_valence_band_eV": 1.63, "below_conduction_band_eV": 4.62}, {"charges": "+1/0", "above_valence_band_eV": 2.84, "below_conduction_band_eV": 3.41}, {"charges": "0/-1", "above_valence_band_eV": 3.79, "below_conduction_band_eV": 2.46}, {"charges": "-1/-2", "above_valence_band_eV": 4.15, "below_conduction_band_eV": 2.1}], "formation_energy_with_fermi_level_at_valence_band_top_eV": {"+4": -1.32, "+3": -1.68, "+2": -1.28, "+1": 0.35, "0": 3.19, "-1": 6.98, "-2": 11.13}, "formation_energy_with_fermi_level_in_mid_gap_eV": 3.19, "growth_for_these_energies": {"favours_the_defect": "most", "chemical_potentials_from_elements_at_0_K_eV": {"Ir": 0.0, "Y": -7.94}, "in_equilibrium_with": ["elemental Ir", "solid IrO₂ from the Materials Project", "solid Al₂O₃ from the Materials Project"]}, "unpaired_electrons": {"+3": 1, "+2": 0, "+1": 1, "0": null, "-1": 1, "-2": 0}, "capture_of_a_carrier": {"charge_before": 1, "captures": "electron", "zero_phonon_line_eV": 3.41, "relaxation_energy_eV": 1.43, "mean_phonon_energy_meV": 68, "huang_rhys_factor": null, "classical_barrier_to_nonradiative_capture_eV": 0.68, "emission_peak_if_radiative_eV": 1.98, "emission_width_at_300_K_eV": 0.79}}, "bader_charges": {"method": "Bader's partition of r²SCAN's density in our DFT code, on VASP's structures and spins, in units of e. They are usually much smaller than formal charges.", "by_the_cell's_charge": {"+3": {"guest": 2.05, "atom_that_it_replaces": 2.25, "nearest_neighbours": [{"element": "O", "count": 8, "mean_charge": -1.34, "in_the_perfect_crystal": -1.64}]}, "+2": {"guest": 1.89, "atom_that_it_replaces": 2.25, "nearest_neighbours": [{"element": "O", "count": 8, "mean_charge": -1.41, "in_the_perfect_crystal": -1.64}]}, "+1": {"guest": 1.7, "atom_that_it_replaces": 2.25, "nearest_neighbours": [{"element": "O", "count": 6, "mean_charge": -1.43, "in_the_perfect_crystal": -1.64}]}, "0": {"guest": 1.42, "atom_that_it_replaces": 2.25, "nearest_neighbours": [{"element": "O", "count": 8, "mean_charge": -1.54, "in_the_perfect_crystal": -1.64}]}, "−1": {"guest": 0.95, "atom_that_it_replaces": 2.25, "nearest_neighbours": [{"element": "O", "count": 4, "mean_charge": -1.49, "in_the_perfect_crystal": -1.64}]}, "−2": {"guest": 0.49, "atom_that_it_replaces": 2.25, "nearest_neighbours": [{"element": "O", "count": 4, "mean_charge": -1.54, "in_the_perfect_crystal": -1.64}]}}}, "second_code": {"method": "Our DFT code repeated the stable states in r²SCAN as single points on VASP's structures and spins, with its own PAW files and its own energies of the elements. It then searched each for a lower electronic state, with the spin free and the atoms held. The structures, the band edges, any change in a larger supercell and any hydrogen-like estimate are taken from the first calculation, so those aren't checked.", "levels_above_valence_band": {"(+3/+2)": {"VASP_eV": 0.4, "dft_eV": 0.47, "difference_as_percent_of_the_gap": 1.0}, "(+2/+1)": {"VASP_eV": 1.63, "dft_eV": 1.65, "difference_as_percent_of_the_gap": 0.3}, "(+1/0)": {"VASP_eV": 2.84, "dft_eV": 2.89, "difference_as_percent_of_the_gap": 0.8}, "(0/−1)": {"VASP_eV": 3.79, "dft_eV": 3.76, "difference_as_percent_of_the_gap": -0.5}, "(−1/−2)": {"VASP_eV": 4.15, "dft_eV": 4.18, "difference_as_percent_of_the_gap": 0.4}}, "formation_energy_from_the_elements_in_mid_gap": {"VASP_eV": 11.21, "dft_eV": 11.13, "difference_as_percent": -0.7}, "search_by_charge": {"+3": "It found no state more than 0.05 eV lower.", "+2": "It found no state more than 0.05 eV lower.", "+1": "It found no state more than 0.05 eV lower.", "0": "It found no state more than 0.05 eV lower.", "−1": "It found no state more than 0.05 eV lower.", "−2": "It found no state more than 0.05 eV lower."}}, "g0w0": {"method": "Our DFT code ran G₀W₀ from r²SCAN, without spin–orbit coupling, on the host's own cell, with a k-mesh of 2×2×2, and on the defect's closed shells, with the supercell's 80 sites and one k-point. A closed shell's quasiparticle gives the level with the atoms held, and our own code corrects that for the cell's size, taking its charge as a point. VASP's energy of the relaxation that follows is added where an electron leaves, and subtracted where one arrives. A level that takes several electrons at once is the mean of its steps. These levels weren't converged in the cell's size or checked against measurements, and a d or f level can depend strongly on the functional from which G₀W₀ starts.", "host's_gap_eV": 7.38, "levels": {"(+3/+2)": {"r²SCAN's_level_as_percent_of_HSE06's_gap": 6, "G₀W₀'s_level_above_its_valence_band_eV": 0.63, "as_percent_of_its_gap": 9, "steps": [{"from_charge": 2, "to_charge": 3, "G₀W₀'s_level_with_the_atoms_held_eV": 0.08, "r²SCAN's_relaxation_energy_eV": 0.47, "change_in_a_larger_supercell_eV": 0.08}]}, "(+2/+1)": {"r²SCAN's_level_as_percent_of_HSE06's_gap": 26, "G₀W₀'s_level_above_its_valence_band_eV": 2.0, "as_percent_of_its_gap": 27, "steps": [{"from_charge": 2, "to_charge": 1, "G₀W₀'s_level_with_the_atoms_held_eV": 3.37, "r²SCAN's_relaxation_energy_eV": 1.43, "change_in_a_larger_supercell_eV": 0.06}]}, "(−1/−2)": {"r²SCAN's_level_as_percent_of_HSE06's_gap": 66, "G₀W₀'s_level_above_its_valence_band_eV": 4.71, "as_percent_of_its_gap": 64, "steps": [{"from_charge": -2, "to_charge": -1, "G₀W₀'s_level_with_the_atoms_held_eV": 3.87, "r²SCAN's_relaxation_energy_eV": 0.89, "change_in_a_larger_supercell_eV": -0.05}]}}}}, "HSE06": {"method": {"name": "HSE06 supercell at one k-point, with the atoms relaxed from where r²SCAN left them after a search in PBEsol, and corrected for its size, with r²SCAN's changes of energy in a larger supercell of 160 atoms", "program": "Our DFT code, after the semilocal runs in VASP 6.6.1, with our own scripts for the search, the relaxations and the size correction", "known_error": "As it's run here, against 33 measured levels of 4d and 5d metals on a site (21 in Si or Ge), this method was 0.12 eV off on average, or 10% of the gap (32% at worst), and mostly too high, where guessing mid-gap is 26% off. Any that it didn't find in the gap (6) count as at its edge. That passed our mark. The tests of the method as it's run here weren't blind: the calculation, and our rules for which values count, were refined after results on those cases had been seen, though nothing was fitted to them."}, "values": {"host_band_gap_eV": 6.28, "stable_charges": [3, 2, 1, 0, -1, -2], "transition_levels": [{"charges": "+3/+2", "above_valence_band_eV": 0.18, "below_conduction_band_eV": 6.11}, {"charges": "+2/+1", "above_valence_band_eV": 1.24, "below_conduction_band_eV": 5.04}, {"charges": "+1/0", "above_valence_band_eV": 2.8, "below_conduction_band_eV": 3.49}, {"charges": "0/-1", "above_valence_band_eV": 3.54, "below_conduction_band_eV": 2.74}, {"charges": "-1/-2", "above_valence_band_eV": 4.12, "below_conduction_band_eV": 2.17}], "capture_of_a_carrier": {"charge_before": 1, "captures": "electron", "zero_phonon_line_eV": 3.49, "relaxation_energy_eV": 1.53, "mean_phonon_energy_meV": 70, "huang_rhys_factor": null, "classical_barrier_to_nonradiative_capture_eV": 0.62, "emission_peak_if_radiative_eV": 1.95, "emission_width_at_300_K_eV": 0.83}}}, "DD-RSH-CAM": {"method": {"name": "DD-RSH-CAM supercell at one k-point, with the atoms relaxed from where r²SCAN left them after a search in PBEsol, and corrected for its size, with r²SCAN's changes of energy in a larger supercell of 160 atoms", "program": "Our DFT code, after the semilocal runs in VASP 6.6.1, with our own scripts for the search, the relaxations and the size correction", "known_error": "As it's run here, against 31 measured levels of 4d and 5d metals on a site (21 in Si or Ge), this method was 0.17 eV off on average, or 13% of the gap (32% at worst), and mostly too high, where guessing mid-gap is 25% off. Any that it didn't find in the gap (6) count as at its edge. That passed our mark. It gave no value for 2 more. The tests of the method as it's run here weren't blind: the calculation, and our rules for which values count, were refined after results on those cases had been seen, though nothing was fitted to them."}, "values": {"host_band_gap_eV": 8.08, "stable_charges": [4, 3, 2, 1, 0, -1, -2], "transition_levels": [{"charges": "+4/+3", "above_valence_band_eV": 0.23, "below_conduction_band_eV": 7.85}, {"charges": "+3/+2", "above_valence_band_eV": 1.08, "below_conduction_band_eV": 7.0}, {"charges": "+2/+1", "above_valence_band_eV": 1.62, "below_conduction_band_eV": 6.46}, {"charges": "+1/0", "above_valence_band_eV": 3.68, "below_conduction_band_eV": 4.4}, {"charges": "0/-1", "above_valence_band_eV": 4.63, "below_conduction_band_eV": 3.44}, {"charges": "-1/-2", "above_valence_band_eV": 5.35, "below_conduction_band_eV": 2.72}], "capture_of_a_carrier": {"charge_before": 1, "captures": "electron", "zero_phonon_line_eV": 4.4, "relaxation_energy_eV": 1.8, "mean_phonon_energy_meV": 73, "huang_rhys_factor": null, "classical_barrier_to_nonradiative_capture_eV": 0.94, "emission_peak_if_radiative_eV": 2.6, "emission_width_at_300_K_eV": 0.91}}}}, "agreement": "The functionals r²SCAN, HSE06 and DD-RSH-CAM agree that this defect can turn positive (a donor level) or negative (an acceptor level), but not on its charges: in r²SCAN and HSE06 it is stable at a charge of +3, +2, +1, 0, −1 and −2; in DD-RSH-CAM at +4, +3, +2, +1, 0, −1 and −2. A level counts here however deep it is, and needn't dope the crystal. Of the levels that can be compared, (+3/+2) differs most: r²SCAN, HSE06 and DD-RSH-CAM put it 6%, 3% and 13% of the way up their gaps, and differ by 10% of the gap. These results aren't independent: the hybrids start from r²SCAN's structures and spins, or from each other's, and try no other charge, and r²SCAN takes HSE06's band edges.", "formation_energy_from_the_elements_in_mid_gap": {"about": "The guest comes from its element at 0 K, and any atom that it replaces returns to its own, so no compound limits their chemical potentials. The Fermi level is in the middle of HSE06's gap, and each method has its own lowest charge there. The elements have r²SCAN's structures and magnetic orders in each method, but for weak moments and moves worth under 0.05 eV, and any change that r²SCAN found in a larger supercell is added in each. Unless it's noted otherwise, the r²SCAN and rev-vdW-DF2 values are VASP's, shifted by our DFT code's difference from it on single points in r²SCAN. The HSE06 value comes from the same code and supercells as its levels, with no dispersion forces. The rev-vdW-DF2 value comes from single points in VASP on r²SCAN's structures and spins, at each charge within 0.5 eV of the lowest in r²SCAN. HSE06's and rev-vdW-DF2's formation energies haven't been checked against measurements. HSE06's value rests on elemental Ir and Y, and a hybrid is poorly suited to a metal with partly filled d bands.", "r²SCAN": {"program": "VASP, shifted towards our DFT code", "charge": 0, "energy_eV": 11.13}, "HSE06": {"program": "our DFT code", "charge": 0, "energy_eV": 10.9, "by_charge_with_fermi_level_at_valence_band_top_eV": {"+3": 6.69, "+2": 6.86, "+1": 8.1, "0": 10.9, "−1": 14.45, "−2": 18.56}}, "rev-vdW-DF2": {"program": "VASP, shifted towards our DFT code", "charge": 0, "energy_eV": 11.07}, "agreement": {"on_the_sign": "they agree", "spread_eV": 0.23, "spread_as_percent_of_the_mean_size": 2}}, "explaining_quantities": {"about": "These are for the first supercell, and the charges that came out stable, except those whose energy is only an estimate. Each functional relaxes from the last one's structure, and stops once it's predicted to gain under 8 meV more (16 in r²SCAN, after its first step), so distances may be a few hundredths of an Å off its own minimum, or still the last one's. One k-point can split bonds that should be equal, by as much as 6% for a soft centre in a narrow gap, and so a splitting of that size doesn't show a real distortion. A guest's move off its site may be false too. Orbitals are Kohn–Sham ones at the supercell's one k-point, which misses the band edges, and count from that functional's own valence-band top with no correction for the cell's charge, so they aren't transition levels. The nearest atoms needn't all be bonded.", "host_band_edges_on_r²SCAN's_structure_with_the_mean_potentials_aligned": {"r²SCAN": {"valence_band_top_eV": 0.0, "conduction_band_bottom_eV": 5.12}, "HSE06": {"valence_band_top_eV": -0.83, "conduction_band_bottom_eV": 5.42}}, "host_static_permittivity_in_r²SCAN_principal_values": [11.2, 11.2, 11.2], "r²SCAN": {"moments_and_shares": "within VASP's atomic spheres", "nearest_atoms_of_the_replaced_atom_Å": {"O": [2.31, 2.31, 2.31, 2.31, 2.44, 2.44, 2.44, 2.44]}, "by_charge": {"+3": {"no_atom_moved_in_this_functional": true, "nearest_atoms_Å": {"O": [2.1, 2.1, 2.11, 2.11, 2.21, 2.22, 2.22, 2.23]}, "guest_off_its_site_Å": 0.0, "largest_move_of_a_host_atom_Å": 0.24, "the_cell's_moment_μB": 1, "moment_on_the_guest_μB": 0.42, "highest_filled_orbital": {"eV": -0.18, "percent_on_the_guest": 1}, "lowest_empty_orbital": {"eV": 0.32, "percent_on_the_guest": 47}}, "+2": {"nearest_atoms_Å": {"O": [2.15, 2.15, 2.15, 2.16, 2.24, 2.25, 2.25, 2.26]}, "guest_off_its_site_Å": 0.01, "largest_move_of_a_host_atom_Å": 0.2, "the_cell's_moment_μB": 0, "highest_filled_orbital": {"eV": 0.31, "percent_on_the_guest": 48}, "lowest_empty_orbital": {"eV": 1.9, "percent_on_the_guest": 60}}, "+1": {"no_atom_moved_in_this_functional": true, "nearest_atoms_Å": {"O": [2.05, 2.06, 2.09, 2.09, 2.18, 2.22, 2.95], "Al": [2.95]}, "guest_off_its_site_Å": 0.45, "largest_move_of_a_host_atom_Å": 0.26, "the_cell's_moment_μB": 1, "moment_on_the_guest_μB": 0.7, "highest_filled_orbital": {"eV": 0.86, "percent_on_the_guest": 54}, "lowest_empty_orbital": {"eV": 2.16, "percent_on_the_guest": 72}}, "0": {"is_settled": false, "no_atom_moved_in_this_functional": true, "nearest_atoms_Å": {"O": [2.15, 2.16, 2.16, 2.17, 2.52, 2.53, 2.58, 2.59]}, "guest_off_its_site_Å": 0.03, "largest_move_of_a_host_atom_Å": 0.18, "the_cell's_moment_μB": 2, "moment_on_the_guest_μB": 1.56, "highest_filled_orbital": {"eV": 1.69, "percent_on_the_guest": 61}, "lowest_empty_orbital": {"eV": 3.28, "percent_on_the_guest": 81}}, "-1": {"nearest_atoms_Å": {"O": [2.05, 2.05, 2.06, 2.05], "Y": [2.9, 2.9], "Al": [2.94, 2.94]}, "guest_off_its_site_Å": 0.95, "largest_move_of_a_host_atom_Å": 0.16, "the_cell's_moment_μB": 1, "moment_on_the_guest_μB": 0.84, "highest_filled_orbital": {"eV": 1.97, "percent_on_the_guest": 77}, "lowest_empty_orbital": {"eV": 2.84, "percent_on_the_guest": 85}}, "-2": {"nearest_atoms_Å": {"O": [2.07, 2.08, 2.11, 2.11], "Y": [2.78, 2.78], "Al": [2.89, 2.89]}, "guest_off_its_site_Å": 1.04, "largest_move_of_a_host_atom_Å": 0.19, "the_cell's_moment_μB": 0, "highest_filled_orbital": {"eV": 3.04, "percent_on_the_guest": 87}, "lowest_empty_orbital": {"eV": 5.44, "percent_on_the_guest": 1}}}}, "HSE06": {"moments_and_shares": "Hirshfeld's and Voronoi's, in our DFT code", "nearest_atoms_of_the_replaced_atom_Å": {"O": [2.3, 2.3, 2.31, 2.31, 2.44, 2.44, 2.44, 2.44]}, "by_charge": {"+3": {"nearest_atoms_Å": {"O": [2.07, 2.08, 2.08, 2.08, 2.18, 2.19, 2.19, 2.2]}, "guest_off_its_site_Å": 0.01, "largest_move_of_a_host_atom_Å": 0.26, "the_cell's_moment_μB": 1, "moment_on_the_guest_μB": 0.45, "highest_filled_orbital": {"eV": -0.15, "percent_on_the_guest": 12}, "lowest_empty_orbital": {"eV": 1.51, "percent_on_the_guest": 44}}, "+2": {"nearest_atoms_Å": {"O": [2.13, 2.13, 2.13, 2.13, 2.22, 2.22, 2.23, 2.23]}, "guest_off_its_site_Å": 0.01, "largest_move_of_a_host_atom_Å": 0.23, "the_cell's_moment_μB": 0, "highest_filled_orbital": {"eV": 0.33, "percent_on_the_guest": 34}, "lowest_empty_orbital": {"eV": 3.27, "percent_on_the_guest": 53}}, "+1": {"nearest_atoms_Å": {"O": [2.02, 2.03, 2.07, 2.07, 2.17, 2.2], "Al": [2.95, 2.96]}, "guest_off_its_site_Å": 0.49, "largest_move_of_a_host_atom_Å": 0.28, "the_cell's_moment_μB": 1, "moment_on_the_guest_μB": 0.72, "highest_filled_orbital": {"eV": 0.79, "percent_on_the_guest": 42}, "lowest_empty_orbital": {"eV": 3.44, "percent_on_the_guest": 65}}, "0": {"nearest_atoms_Å": {"O": [2.13, 2.13, 2.14, 2.14, 2.51, 2.51, 2.59, 2.6]}, "guest_off_its_site_Å": 0.04, "largest_move_of_a_host_atom_Å": 0.2, "the_cell's_moment_μB": 2, "moment_on_the_guest_μB": 1.56, "highest_filled_orbital": {"eV": 1.67, "percent_on_the_guest": 49}, "lowest_empty_orbital": {"eV": 4.7, "percent_on_the_guest": 73}}, "-1": {"nearest_atoms_Å": {"O": [2.03, 2.03, 2.03, 2.03], "Y": [2.88, 2.88], "Al": [2.92, 2.92]}, "guest_off_its_site_Å": 0.99, "largest_move_of_a_host_atom_Å": 0.18, "the_cell's_moment_μB": 1, "moment_on_the_guest_μB": 0.84, "highest_filled_orbital": {"eV": 1.91, "percent_on_the_guest": 67}, "lowest_empty_orbital": {"eV": 4.38, "percent_on_the_guest": 75}}, "-2": {"nearest_atoms_Å": {"O": [2.06, 2.06, 2.09, 2.09], "Y": [2.73, 2.73], "Al": [2.86, 2.86]}, "guest_off_its_site_Å": 1.1, "largest_move_of_a_host_atom_Å": 0.2, "the_cell's_moment_μB": 0, "highest_filled_orbital": {"eV": 2.94, "percent_on_the_guest": 76}, "lowest_empty_orbital": {"eV": 6.61, "percent_on_the_guest": 0}}}}, "DD-RSH-CAM": {"moments_and_shares": "Hirshfeld's and Voronoi's, in our DFT code", "nearest_atoms_of_the_replaced_atom_Å": {"O": [2.3, 2.3, 2.3, 2.3, 2.46, 2.46, 2.46, 2.46]}, "by_charge": {"+4": {"nearest_atoms_Å": {"O": [2.01, 2.01, 2.01, 2.02, 2.1, 2.1, 2.1, 2.1]}, "guest_off_its_site_Å": 0.0, "largest_move_of_a_host_atom_Å": 0.4, "the_cell's_moment_μB": 0, "highest_filled_orbital": {"eV": -0.2, "percent_on_the_guest": 0}, "lowest_empty_orbital": {"eV": 3.05, "percent_on_the_guest": 38}}, "+3": {"nearest_atoms_Å": {"O": [2.06, 2.06, 2.06, 2.07, 2.16, 2.17, 2.19, 2.19]}, "guest_off_its_site_Å": 0.01, "largest_move_of_a_host_atom_Å": 0.3, "the_cell's_moment_μB": 1, "moment_on_the_guest_μB": 0.36, "highest_filled_orbital": {"eV": -0.03, "percent_on_the_guest": 16}, "lowest_empty_orbital": {"eV": 3.35, "percent_on_the_guest": 44}}, "+2": {"nearest_atoms_Å": {"O": [2.11, 2.11, 2.11, 2.11, 2.2, 2.2, 2.23, 2.23]}, "guest_off_its_site_Å": 0.01, "largest_move_of_a_host_atom_Å": 0.25, "the_cell's_moment_μB": 0, "highest_filled_orbital": {"eV": 0.44, "percent_on_the_guest": 26}, "lowest_empty_orbital": {"eV": 5.11, "percent_on_the_guest": 54}}, "+1": {"nearest_atoms_Å": {"O": [1.99, 2.0, 2.05, 2.05, 2.16, 2.2], "Al": [2.95, 2.96]}, "guest_off_its_site_Å": 0.53, "largest_move_of_a_host_atom_Å": 0.3, "the_cell's_moment_μB": 1, "moment_on_the_guest_μB": 0.77, "highest_filled_orbital": {"eV": 0.72, "percent_on_the_guest": 47}, "lowest_empty_orbital": {"eV": 5.45, "percent_on_the_guest": 67}}, "0": {"nearest_atoms_Å": {"O": [2.12, 2.12, 2.13, 2.14, 2.52, 2.52, 2.67, 2.67]}, "guest_off_its_site_Å": 0.08, "largest_move_of_a_host_atom_Å": 0.21, "the_cell's_moment_μB": 2, "moment_on_the_guest_μB": 1.65, "highest_filled_orbital": {"eV": 1.45, "percent_on_the_guest": 57}, "lowest_empty_orbital": {"eV": 6.73, "percent_on_the_guest": 76}}, "-1": {"nearest_atoms_Å": {"O": [2.03, 2.03, 2.04, 2.04], "Y": [2.91, 2.91], "Al": [2.93, 2.93]}, "guest_off_its_site_Å": 0.97, "largest_move_of_a_host_atom_Å": 0.18, "the_cell's_moment_μB": 1, "moment_on_the_guest_μB": 0.87, "highest_filled_orbital": {"eV": 2.08, "percent_on_the_guest": 68}, "lowest_empty_orbital": {"eV": 6.78, "percent_on_the_guest": 76}}, "-2": {"nearest_atoms_Å": {"O": [2.06, 2.06, 2.1, 2.1], "Y": [2.74, 2.74], "Al": [2.86, 2.86]}, "guest_off_its_site_Å": 1.09, "largest_move_of_a_host_atom_Å": 0.21, "the_cell's_moment_μB": 0, "highest_filled_orbital": {"eV": 3.07, "percent_on_the_guest": 76}, "lowest_empty_orbital": {"eV": 8.43, "percent_on_the_guest": 0}}}}}, "structure": {"host": {"relaxed_in": "r²SCAN", "relaxed_by": "our DFT code", "cell": {"a": 12.01}, "sites": [["Y", "24c", 0.125, 0, 0.25], ["Al", "16a", 0, 0, 0], ["Al", "24d", 0.375, 0, 0.25], ["O", "96h", 0.0307, 0.0504, 0.649]], "starting_structure": "a measured one from the Crystallography Open Database"}, "defect_in_r²SCAN": {"supercell_vectors_Å": [[6.005, 6.005, -6.005], [6.005, 6.005, 6.005], [6.005, -6.005, -6.005]], "the_16_nearest_atoms_from_the_guest_by_charge_Å": {"+3": [["O", 1.7, 1.09, -0.57], ["O", -1.7, 0.58, -1.09], ["O", 1.7, -1.1, 0.59], ["O", -1.71, -0.58, 1.1], ["O", -0.27, -2.16, -0.37], ["O", 0.27, 0.38, 2.17], ["O", 0.27, -0.37, -2.18], ["O", -0.27, 2.18, 0.38], ["Al", -3.0, 0.0, 0.01], ["Al", 3.0, 0.0, 0.01], ["Al", 1.52, -3.02, 0.01], ["Al", -1.51, 0.01, -3.02], ["Al", -1.52, 0.0, 3.03], ["Al", 1.51, 3.03, 0.0], ["Al", -1.51, -2.92, -1.51], ["Al", 1.51, -1.51, -2.93]], "+2": [["O", 1.73, -1.09, 0.66], ["O", -1.74, -0.64, 1.1], ["O", 1.73, 1.1, -0.65], ["O", -1.73, 0.66, -1.09], ["O", -0.24, -2.19, -0.37], ["O", 0.24, -0.36, -2.2], ["O", 0.24, 0.39, 2.21], ["O", -0.24, 2.21, 0.37], ["Al", 2.98, 0.01, 0.0], ["Al", -2.99, 0.01, 0.0], ["Al", 1.51, -2.99, 0.01], ["Al", -1.51, 0.02, -3.0], ["Al", -1.51, 0.0, 3.0], ["Al", 1.51, 3.01, -0.01], ["Al", -1.5, -2.92, -1.5], ["Al", 1.49, -1.49, -2.93]], "+1": [["O", 0.29, -0.15, -2.03], ["O", -0.32, -2.03, -0.14], ["O", 1.7, -0.87, 0.85], ["O", -1.71, 0.85, -0.87], ["O", 1.62, 1.43, -0.31], ["O", -1.66, -0.31, 1.44], ["Al", 2.91, 0.33, 0.31], ["O", 0.3, 0.69, 2.85], ["Al", -2.93, 0.31, 0.33], ["O", -0.32, 2.89, 0.69], ["Al", 1.52, -2.73, 0.31], ["Al", -1.54, 0.31, -2.73], ["Al", 1.55, -1.24, -2.7], ["Al", -1.58, -2.7, -1.24], ["O", 2.12, -2.35, -1.46], ["O", -2.14, -1.46, -2.35]], "0, not settled": [["O", -1.72, -0.68, 1.11], ["O", 1.72, 1.11, -0.68], ["O", -1.72, 0.64, -1.15], ["O", 1.72, -1.16, 0.64], ["O", -0.27, 2.48, 0.38], ["O", 0.27, 0.37, 2.49], ["O", 0.27, -0.42, -2.53], ["O", -0.27, -2.54, -0.42], ["Al", 2.93, -0.03, -0.02], ["Al", -2.93, -0.03, -0.02], ["Al", 1.48, 2.98, -0.01], ["Al", -1.48, -0.02, 2.99], ["Al", -1.47, -0.03, -3.03], ["Al", 1.47, -3.03, -0.03], ["Y", -1.47, 3.0, -1.51], ["Y", 1.47, -1.52, 3.0]], "-1": [["O", -1.96, 0.12, 0.59], ["O", 1.96, -0.59, -0.12], ["O", -0.22, -1.74, -1.08], ["O", 0.22, 1.08, 1.74], ["Y", 1.48, -0.86, 2.34], ["Y", -1.48, -2.34, 0.86], ["Al", 1.57, -2.39, -0.7], ["Al", -1.57, 0.7, 2.38], ["O", 0.94, -2.74, 1.09], ["O", -0.94, -1.09, 2.74], ["O", -1.97, 1.35, -1.99], ["O", 1.97, 1.99, -1.36], ["Al", 2.97, 0.74, -0.72], ["Al", -2.97, 0.72, -0.74], ["O", -0.28, 3.22, -0.28], ["O", 0.28, 0.28, -3.22]], "-2": [["O", 1.99, -0.56, -0.16], ["O", -1.99, 0.16, 0.56], ["O", -0.21, -1.74, -1.19], ["O", 0.2, 1.19, 1.74], ["Y", 1.44, -0.78, 2.24], ["Y", -1.44, -2.24, 0.79], ["Al", 1.55, -2.32, -0.75], ["Al", -1.55, 0.75, 2.32], ["O", 0.95, -2.74, 1.03], ["O", -0.95, -1.03, 2.74], ["Al", 2.95, 0.78, -0.77], ["Al", -2.95, 0.77, -0.78], ["O", 1.98, 2.05, -1.41], ["O", -1.98, 1.41, -2.05], ["O", -0.29, 3.32, -0.35], ["O", 0.28, 0.35, -3.32]]}}}, "notes": {"on all the methods": ["Charges from +4 to −2 were calculated, in a supercell of 80 atoms whose images lie 10.4 Å apart. There, at one mean-value k-point, away from Γ, VASP relaxed 102 defect structures with PBEsol, and then, with r²SCAN, the best at each charge that the defect held. A relaxation stops, often at its first step in the second functional, once it is predicted to gain under 4 meV more in the first or 8 meV in the second (16 after its first step), and that gain is counted. One that runs out of steps may have up to 50 meV left. The size correction (after Kumagai and Oba) uses a static permittivity of 11.2. Of the structures in PBEsol, 52 began from random distortions, at charges of +4, +3, +2, +1, 0, −1 and −2. Where PBEsol left other forms near the best there, the lowest few were relaxed in r²SCAN too. Last, ten in PBEsol began from the best structure of a nearby charge. That stage, with its finds carried to nearby charges, lowered the first supercell's own state by 0.07 eV at +1. Since the first supercell's size can decide between close structures, one more of them, at a charge of 0, was relaxed in r²SCAN in a larger one too. No clearly lower state came of that.", "An electron that might trap itself beside it wasn't sought.", "Only the nearest neighbours are listed, so longer bonds may be left out.", "Every value leaves out spin–orbit coupling, which in r²SCAN hardly changes the host's gap. It is strong in the 5d shell of Ir, so any level or spin that involves that shell is less sure.", "The host was relaxed with its symmetry kept. On a coarser k-mesh that both codes took, VASP's gap with the supercell's PAW files differs from our DFT code's in HSE06 by +0.012 eV (+0.2%).", "DD-RSH-CAM's share of exact exchange comes from the electronic permittivity in r²SCAN, and wasn't made self-consistent. Fitted to the screening in the random-phase approximation on r²SCAN's bands, its inverse range is 1.45 Å⁻¹.", "The search can still miss a lower structure. In 91 settled defects of a random sample, twelve further random starting structures at each charge that they held lowered the least energy at some Fermi level by over 0.1 eV in 11, in r²SCAN's first supercell. The median of those falls was 0.4 eV (17% of the gap), and the largest 1.9 eV. Counting unstable charges too, 27 of 424 states fell by over 0.1 eV. This record's values include no such further random structures.", "At a charge of +1, the stage with random starts replaced the search's earlier state, for a gain of under 0.5 eV. That earlier state didn't go on to any larger supercell or hybrid, where it could be the lower. ", "To scale any error here, 0.1 eV is 1.6% of this crystal's gap in HSE06. The tests and other runs of ours that the methods' notes cite mostly used earlier builds of the programs."], "on r²SCAN": ["Aligned by the mean electrostatic potential, HSE06's valence-band top lies 0.83 eV below r²SCAN's, and its conduction-band bottom 0.31 eV above r²SCAN's, whose gap is 5.12 eV with the supercell's settings. Unless it is said below, a deep level stays put while those edges move, so its depth changes by that edge's shift.", "With r²SCAN, VASP also relaxed the states that are stable or nearly so in a larger supercell, of 160 atoms whose images lie 12.0 Å apart, and corrected them likewise. That changed their energies by −0.15 eV at +3, −0.08 eV at +2, −0.02 eV at +1, +0.01 eV at 0, −0.03 eV at −1 and −0.08 eV at −2. The results include those changes, while the structures and the relaxation that follows a capture are the first cell's. Any other charge takes the change of the nearest one that was repeated. Counting from the valence-band top, the first cell alone gave (+3/+2) at 0.33 eV; (+2/+1) at 1.57 eV; (+1/0) at 2.81 eV; (0/−1) at 3.83 eV; (−1/−2) at 4.20 eV.", "At a charge of 0, with two unpaired electrons and 81% of the atoms' spin on one Ir, it has 8 O at 2.15 to 2.59 Å, where Y had 8 O at 2.31 to 2.44 Å. At a charge of −1, with one unpaired electron and 87% of the atoms' spin on one Ir, it has 4 O at 2.05 Å, where Y had 8 O at 2.31 to 2.44 Å (of which 4 O are now 3.11 to 3.25 Å away), and lies 1.0 Å off the site. At a charge of +1, with one unpaired electron and 75% of the atoms' spin on one Ir, it has 6 O at 2.05 to 2.22 Å, where Y had 8 O at 2.31 to 2.44 Å (of which 2 O are now 2.95 to 2.98 Å away), and lies 0.4 Å off the site. At a charge of +2, it has 8 O at 2.15 to 2.26 Å, where Y had 8 O at 2.31 to 2.44 Å. At a charge of −2, it has 4 O at 2.07 to 2.11 Å, where Y had 8 O at 2.31 to 2.44 Å (of which 4 O are now 3.18 to 3.35 Å away), and lies 1.0 Å off the site.", "At a charge of +1 the defect can capture an electron from the conduction-band bottom, which frees 3.41 eV. The atoms then move, by 6.7 amu^½ Å in mass-weighted distance, and give 1.43 eV to phonons, so the emission peaks at 1.98 eV. Of that relaxation, 0.41 eV is the correction for the cell's size, mostly for the ions' polarisation beyond it. The motion and its forces are only those within the cell. By the forces that set off that motion, the phonons' mean energy is 68 meV. That makes the band 0.74 eV wide at half its height in the cold, and 0.79 eV at 300 K. The two states' parabolas cross 0.68 eV up, which is the classical barrier to capture without light. Any error in HSE06's gap passes into these energies. Stiff modes rule the phonons' mean energy, and far softer ones the atoms' motion, so that Huang–Rhys factor can't be trusted. This isn't the light of a transition within Ir's own d or f shells, which wasn't calculated. The electron is taken from its band's edge, though by this method it first traps itself in this crystal, by perhaps 0.25 eV, which would lower the zero-phonon line by as much. In our tests of an earlier version of this method in GaN, emission peaks were 0.15 to 0.9 eV too low, or 4 to 26% of its gap.", "At a charge of +2 at least one starting structure didn't settle, or moved atoms too far out for this cell, and is left out. Where Ir has a partly filled d or f shell, its levels are less sure, since r²SCAN misplaces such a shell. The spin isn't settled, since in the first supercell, with no unpaired electrons the charge of 0 lies only about 0.08 eV higher than with two.", "O₂ is taken as no richer than at 1000 K and 1 bar, and all else is at 0 K. With the Fermi level less than 0.64 eV above the valence-band top, or less than 0.69 eV below the conduction-band bottom, its energy is below zero, so it would form until it had pushed the Fermi level back.", "At a charge of +4, where it isn't stable, the last carriers may be the band's own, which only so small a cell holds near the defect. The size correction reaches 2.9 eV in the first supercell, so the energy at a charge of +4 and +3 is less sure. The level (+3/+2) lies inside r²SCAN's own valence band, and would leave the gap if it moved with that edge to HSE06's. By this method, the last hole at a charge of +3 is bound hardly more deeply, if at all, than one that traps itself in the perfect crystal, which gains 0.66 eV with its self-interaction avoided. So it may belong or pass to the host, and that charge may not be stable. Its structure at a charge of +3 isn't described here, and may differ by bonds that are broken or made. HSE06 often makes so wide a gap too narrow, by a few tenths of an eV or, in the widest, by over 2 eV, so levels may lie further from one edge or both than is given, and one just inside the true gap may be missed. The edges' error also passes into the formation energies of charged states, and of those with a shallow or localised carrier.", "The chemical potentials rest on energies at 0 K in r²SCAN, by our DFT code, of the elements, the host and any competing phases, each relaxed within its symmetry and searched for lower magnetic states in small cells. Those phases were picked from lists of known and predicted crystals by earlier calculations and learned potentials' estimates, so one may have been missed. Unmeasured cells that seem to be only the host with a little of the guest weren't counted."], "on HSE06": ["Our DFT code then relaxed the perfect cell and eight of the defect's structures in HSE06, on the same lattice. The perfect cell's atoms moved by up to 0.01 Å, which gained 0.02 eV, and the defect's structures were given the same moves beforehand. The valence-band top and the gap of 6.28 eV are HSE06's by our DFT code for the crystal's own cell, whose atoms were relaxed likewise, but on a k-mesh and with its symmetry kept. That widened the gap by 0.03 eV.", "At each structure's end our DFT code searched for a lower electronic state, with the net spin free. The atoms were held in that search, so it can miss a state that is lower only once they have moved. For the states that count it found none more than 0.03 eV lower.", "With r²SCAN, VASP also relaxed the states that are stable or nearly so in a larger supercell, of 160 atoms whose images lie 12.0 Å apart, and corrected them likewise. That changed their energies by −0.15 eV at +3, −0.08 eV at +2, −0.02 eV at +1, +0.01 eV at 0, −0.03 eV at −1 and −0.08 eV at −2. HSE06 wasn't run in that cell, and its energies at those charges are given the same changes. Any other charge takes the change of the nearest one that was repeated.", "As the Fermi level rises through the gap, the defect's charge goes from +3 to +2, then +1, then 0, then −1, then −2. (+3/+2) lies 0.18 eV above the valence-band top and 6.11 eV below the conduction-band bottom. (+2/+1) lies 1.24 eV above the valence-band top and 5.04 eV below the conduction-band bottom. (+1/0) lies 2.80 eV above the valence-band top and 3.49 eV below the conduction-band bottom. (0/−1) lies 3.54 eV above the valence-band top and 2.74 eV below the conduction-band bottom. (−1/−2) lies 4.12 eV above the valence-band top and 2.17 eV below the conduction-band bottom.", "Counting from the valence-band top, the study from r²SCAN's energies, in HSE06's gap of 6.25 eV on r²SCAN's structure, has (+3/+2) at 0.40 eV; (+2/+1) at 1.63 eV; (+1/0) at 2.84 eV; (0/−1) at 3.80 eV; (−1/−2) at 4.15 eV.", "At a charge of 0, with two unpaired electrons and 78% of the atoms' spin on one Ir, it has 8 O at 2.13 to 2.60 Å, where Y had 8 O at 2.30 to 2.44 Å. At a charge of +1, with one unpaired electron and 73% of the atoms' spin on one Ir, it has 6 O at 2.02 to 2.20 Å, where Y had 8 O at 2.30 to 2.44 Å (of which 2 O are now 3.02 Å away), and lies 0.5 Å off the site. At a charge of −1, with one unpaired electron and 84% of the atoms' spin on one Ir, it has 4 O at 2.03 Å, where Y had 8 O at 2.30 to 2.44 Å (of which 4 O are now 3.15 to 3.29 Å away), and lies 1.0 Å off the site. At a charge of +2, it has 8 O at 2.13 to 2.23 Å, where Y had 8 O at 2.30 to 2.44 Å. At a charge of −2, it has 4 O at 2.06 to 2.09 Å, where Y had 8 O at 2.30 to 2.44 Å (of which 4 O are now 3.23 to 3.41 Å away), and lies 1.1 Å off the site.", "The defect's own relaxation in HSE06 gained 0.28 eV at +4, 0.07 eV at +3, 0.04 eV at +2, 0.04 eV at +1, 0.01 eV at 0, 0.02 eV at −1 and 0.03 eV at −2.", "At a charge of +1 the defect can capture an electron from the conduction-band bottom, which frees 3.49 eV. The atoms then move, by 7.4 amu^½ Å in mass-weighted distance, and give 1.53 eV to phonons, so the emission peaks at 1.95 eV. Of that relaxation, 0.42 eV is the correction for the cell's size, mostly for the ions' polarisation beyond it. The motion and its forces are only those within the cell. By the forces that set off that motion, the phonons' mean energy is 70 meV. That makes the band 0.77 eV wide at half its height in the cold, and 0.83 eV at 300 K. The two states' parabolas cross 0.62 eV up, which is the classical barrier to capture without light. Any error in HSE06's gap passes into these energies. Stiff modes rule the phonons' mean energy, and far softer ones the atoms' motion, so that Huang–Rhys factor can't be trusted. This isn't the light of a transition within Ir's own d or f shells, which wasn't calculated. This hybrid's light, as it's calculated here, wasn't checked against measurement.", "At a charge of +2 at least one starting structure didn't settle, or moved atoms too far out for this cell, and is left out. Where Ir has a partly filled d or f shell, its levels are less sure, since its starting structures and spins come from semilocal functionals, and a hybrid too can misplace such a shell. That near the valence-band top, and at so high a charge, (+3/+2) may not lie in the gap at all, given the error of the correction for the cell's size.", "In the study in r²SCAN, the last hole at a charge of +3 is bound hardly more deeply, if at all, than one that traps itself in the perfect crystal, which gains 0.66 eV with its self-interaction avoided. So it may belong or pass to the host, and that charge may not be stable. HSE06 often makes so wide a gap too narrow, by a few tenths of an eV or, in the widest, by over 2 eV, so levels may lie further from one edge or both than is given, and one just inside the true gap may be missed."], "on DD-RSH-CAM": ["Our DFT code then relaxed the perfect cell and eight of the defect's structures in DD-RSH-CAM, on the same lattice. The perfect cell's atoms moved by up to 0.02 Å, which gained 0.08 eV, and the defect's structures were given the same moves beforehand. The valence-band top and the gap of 8.08 eV are DD-RSH-CAM's by our DFT code for the crystal's own cell, whose atoms were relaxed likewise, but on a k-mesh and with its symmetry kept. That widened the gap by 0.01 eV. DD-RSH-CAM's share of exact exchange falls from 100% at short range to 29% at long range, which is the inverse of the crystal's electronic permittivity, and is half way between at 0.3 Å.", "At each structure's end our DFT code searched for a lower electronic state, with the net spin free. The atoms were held in that search, so it can miss a state that is lower only once they have moved. For the states that count it found none more than 0.03 eV lower.", "With r²SCAN, VASP also relaxed the states that are stable or nearly so in a larger supercell, of 160 atoms whose images lie 12.0 Å apart, and corrected them likewise. That changed their energies by −0.15 eV at +3, −0.08 eV at +2, −0.02 eV at +1, +0.01 eV at 0, −0.03 eV at −1 and −0.08 eV at −2. DD-RSH-CAM wasn't run in that cell, and its energies at those charges are given the same changes. Any other charge takes the change of the nearest one that was repeated.", "As the Fermi level rises through the gap, the defect's charge goes from +4 to +3, then +2, then +1, then 0, then −1, then −2. (+4/+3) lies 0.23 eV above the valence-band top and 7.85 eV below the conduction-band bottom. (+3/+2) lies 1.08 eV above the valence-band top and 7.00 eV below the conduction-band bottom. (+2/+1) lies 1.62 eV above the valence-band top and 6.46 eV below the conduction-band bottom. (+1/0) lies 3.68 eV above the valence-band top and 4.40 eV below the conduction-band bottom. (0/−1) lies 4.63 eV above the valence-band top and 3.44 eV below the conduction-band bottom. (−1/−2) lies 5.35 eV above the valence-band top and 2.72 eV below the conduction-band bottom.", "Counting from the valence-band top, the study from r²SCAN's energies, in HSE06's gap of 6.3 eV, has (+3/+2) at 0.40 eV; (+2/+1) at 1.63 eV; (+1/0) at 2.84 eV; (0/−1) at 3.80 eV; (−1/−2) at 4.15 eV. That puts (+3/+2) 5.85 eV, (+2/+1) 4.63 eV, (+1/0) 3.41 eV, (0/−1) 2.46 eV and (−1/−2) 2.10 eV below HSE06's conduction-band bottom.", "At a charge of 0, with two unpaired electrons and 82% of the atoms' spin on one Ir, it has 6 O at 2.12 to 2.52 Å, where Y had 8 O at 2.30 to 2.46 Å (of which 2 O are now 2.67 Å away). At a charge of +1, with one unpaired electron and 77% of the atoms' spin on one Ir, it has 6 O at 1.99 to 2.20 Å, where Y had 8 O at 2.30 to 2.46 Å (of which 2 O are now 3.09 Å away), and lies 0.5 Å off the site. At a charge of −1, with one unpaired electron and 87% of the atoms' spin on one Ir, it has 4 O at 2.04 Å, where Y had 8 O at 2.30 to 2.46 Å (of which 4 O are now 3.13 to 3.30 Å away), and lies 1.0 Å off the site. At a charge of +2, it has 8 O at 2.11 to 2.23 Å, where Y had 8 O at 2.30 to 2.46 Å. At a charge of −2, it has 4 O at 2.06 to 2.10 Å, where Y had 8 O at 2.30 to 2.46 Å (of which 4 O are now 3.23 to 3.43 Å away), and lies 1.1 Å off the site.", "The defect's own relaxation in DD-RSH-CAM gained 0.58 eV at +4, 0.16 eV at +3, 0.11 eV at +2, 0.14 eV at +1, 0.04 eV at 0, 0.04 eV at −1 and 0.05 eV at −2.", "At a charge of +1 the defect can capture an electron from the conduction-band bottom, which frees 4.40 eV. The atoms then move, by 6.1 amu^½ Å in mass-weighted distance, and give 1.80 eV to phonons, so the emission peaks at 2.60 eV. Of that relaxation, 0.43 eV is the correction for the cell's size, mostly for the ions' polarisation beyond it. The motion and its forces are only those within the cell. By the forces that set off that motion, the phonons' mean energy is 73 meV. That makes the band 0.85 eV wide at half its height in the cold, and 0.91 eV at 300 K. The two states' parabolas cross 0.94 eV up, which is the classical barrier to capture without light. Any error in DD-RSH-CAM's gap passes into these energies. Stiff modes rule the phonons' mean energy, and far softer ones the atoms' motion, so that Huang–Rhys factor can't be trusted. This isn't the light of a transition within Ir's own d or f shells, which wasn't calculated. This hybrid's light, as it's calculated here, wasn't checked against measurement.", "At a charge of +2 at least one starting structure didn't settle, or moved atoms too far out for this cell, and is left out. Where Ir has a partly filled d or f shell, its levels are less sure, since its starting structures and spins come from semilocal functionals, and a hybrid too can misplace such a shell. That near the valence-band top, and at so high a charge, (+4/+3) may not lie in the gap at all, given the error of the correction for the cell's size.", "In the study in r²SCAN, the last hole at a charge of +4 and +3 is bound hardly more deeply, if at all, than one that traps itself in the perfect crystal, which gains 0.66 eV with its self-interaction avoided. So it may belong or pass to the host, and those charges may not be stable. In our tests on oxides of Zn, Cd or main-group metals, DD-RSH-CAM's gap was usually wider than the measured one, in nine of them by 0.7 eV on average. So this gap may be too wide, and levels may lie nearer one edge or both than is given."]}, "run_times": ["HSE06 single point, with a search for lower states, in our DFT code, 2 runs (80 atoms): 205 to 403 s each on 8 vCPUs (AMD EPYC).", "HSE06 relaxation, with a search for lower states, in our DFT code, 9 runs (80 atoms): 130 to 1,911 s each on 8 vCPUs (AMD EPYC, Intel Xeon).", "HSE06 band edges of the host in our DFT code (80 atoms): 66 s on 16 vCPUs (AMD EPYC).", "HSE06 relaxation of the host's own cell in our DFT code (80 atoms): 94 s on 8 vCPUs (AMD EPYC).", "HSE06 band edges of the host in our DFT code (80 atoms): 434 s on 8 vCPUs (Intel Xeon).", "DD-RSH-CAM single point, with a search for lower states, in our DFT code, 2 runs (80 atoms): 325 to 634 s each on 8 vCPUs (AMD EPYC).", "DD-RSH-CAM relaxation, with a search for lower states, in our DFT code, 10 runs (80 atoms): 237 to 3,637 s each on 8 vCPUs (AMD EPYC, Intel Xeon).", "DD-RSH-CAM band edges of the host in our DFT code (80 atoms): 80 s on 16 vCPUs (AMD EPYC).", "DD-RSH-CAM relaxation of the host's own cell in our DFT code (80 atoms): 570 s on 8 vCPUs (Intel Xeon).", "DD-RSH-CAM band edges of the host in our DFT code (80 atoms): 540 s on 8 vCPUs (Intel Xeon).", "HSE06 single point of a reference in our DFT code, 2 runs (1 to 2 atoms): 20 to 32 s each on 8 vCPUs (AMD EPYC).", "r²SCAN single point, with a search for lower states, in our DFT code, 7 runs (80 atoms): 51 to 180 s each on 8 vCPUs (AMD EPYC, Intel Xeon).", "r²SCAN single point of a reference in our DFT code, 2 runs (1 to 2 atoms): 5 to 7 s each on 8 vCPUs (AMD EPYC).", "G₀W₀ of the host in our DFT code (80 atoms): 73 s on 16 vCPUs (Intel Xeon).", "G₀W₀ of a doped supercell in our DFT code, 2 runs (80 atoms): 44 to 45 s each on 16 vCPUs (AMD EPYC)."]}